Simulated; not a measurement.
{"formula": "AgTi4Se8", "space_group": "F-43m", "property": "magnetic ground state among collinear orders", "method": {"name": "r²SCAN", "program": "dft", "known_error": "On metals with no moment on V to Ni or in an f shell in our tests, it told rightly whether a magnet has a net moment or is an antiferromagnet in 4 of 7, gave moments to 7 of 18 that have no magnetic order, and made weak magnets' moments several times too large. Its competing phases and elements may have used any of our builds. Put on one zero, their energies agreed within 0.13 meV per atom in nine of ten, but about one magnetic run in fifty ended in another state."}, "notes": ["The moments are spins alone, and a site's is that within a sphere whose radius is about 0.4 of its atom's shortest bond."], "caution": "Some of these results are doubtful; see the notes after them.", "values": {"magnetic_order": "antiferromagnetic", "kind_of_order_is_decided_in_this_method": false, "net_moment_μB_per_formula_unit": 0.0, "site_moments_μB": {"Ti": [0.22, -0.22]}, "list_of_orders": [{"order": "parallel spins", "energy_meV_per_magnetic_atom": 0}, {"order": "the ground state's order (spins opposed in 2/3 of the Ti–Ti pairs at 3.92 Å)", "energy_meV_per_magnetic_atom": 2.1}, {"order": "no moments", "energy_meV_per_magnetic_atom": 4.0}]}, "structure": {"cell": {"a": 10.633}, "sites": [["Ag", "4a", 0, 0, 0], ["Ti", "16e", 0.381, 0.381, 0.381], ["Se", "16e", 0.1369, 0.1369, 0.1369], ["Se", "16e", 0.621, 0.621, 0.621]], "relaxed_in": "r²SCAN", "starting_structure": "a calculated one from the Alexandria database"}, "ground_state": {"method": "r²SCAN", "program": "dft", "energy_above_hull_meV_per_atom": 47}, "notes_on_the_results": {"notes": ["By their coarse meshes of k-points, the list's energies can be several meV off.", "Another structure of this formula, one from Alexandria in space group R-3m, lies 10 meV per atom below the crystal.", "The magnetic order is undecided, since the lowest states are too close to rank with confidence. One of them has a net moment of 0.9 μB per formula unit, and the values are for another. Spins are parallel out to 3.58 Å, and opposed in 2/3 of the Ti–Ti pairs at 3.94 Å. The spins form (100) layers 2.5 to 2.8 Å apart, two up and two down. DFT often gives a metal weak moments that the real one lacks, so this one's may not be real.", "This is the lowest state found from seven collinear starts. The list's distances and energies, per Ti, are from rougher runs with fewer k-points, on the structure relaxed from parallel spins. With the two compared states relaxed and with the full k-points, this state lies 2.6 meV per Ti below parallel spins.", "In its magnetic order, a distortion strains the crystal by up to 0.4% and shifts atoms by up to 0.08 Å, which is averaged out in the structure that is given. Before that averaging, Ti has 6 Se at 2.54 to 2.64 Å."]}}